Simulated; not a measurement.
{"formula": "TlNdS2", "space_group": "R-3m", "property": "electronic permittivity and Born charges", "method": {"name": "HSE06 perturbation theory, with the ions held, on the structure from r²SCAN+rVV10", "program": "our DFT code", "known_error": "In our tests of HSE06 on 19 crystals without moments, the electronic permittivity was typically 2% from the measured one, and at worst 35% too low, but no tested crystal had 4f in the core."}, "notes": ["The indices and the reflectance, at normal incidence, hold well below the gap and above the vibrations, and the polarisability is by Clausius and Mossotti's relation. A single permittivity is a mean over directions, and the single index and the reflectance follow from the mean electronic permittivity. The principal indices are listed lowest first, and the birefringence is their spread.", "Tensors have x along a and y in the plane of a and b, and a Born tensor is that of the atom at its site's listed position, with a row for each direction of the field.", "The structure's stability wasn't tested in HSE06.", "The values leave out spin–orbit coupling.", "The remaining notes are on the crystal's structure and ground state.", "Nd is calculated as trivalent, with its 4f electrons held in the core, so their moment and levels are left out. Its PAW file is pslibrary's, regenerated with an added f projector that was set by agreement with VASP.", "The gap in r²SCAN+rVV10 is typically 20 to 30% too narrow, by our tests.", "The ground state's values with spin–orbit coupling are our DFT code's without it, plus the changes that VASP finds in r²SCAN, since our DFT code can't add it with our PAW files that hold 4f electrons in the core."], "caution": "Some of these results are doubtful; see the notes after them.", "structure": {"cell": {"a": 4.145, "c": 22.288}, "sites": [["Tl", "3a", 0, 0, 0], ["Nd", "3b", 0, 0, 0.5], ["S", "6c", 0, 0, 0.2358]], "relaxed_in": "r²SCAN+rVV10", "starting_structure": "a calculated one from the Materials Project"}, "values": {"electronic_permittivity": 6.36, "refractive_index": 2.52, "principal_refractive_indices": [2.502, 2.502, 2.56], "birefringence": 0.058, "reflectance_below_the_gap": 0.187, "electronic_polarisability_Å3_per_formula_unit": 16.9, "electronic_permittivity_tensor": [[6.26, 0, 0], [0, 6.26, 0], [0, 0, 6.55]], "born_charges_e": [{"site": "Tl", "mean": 2.09, "tensor": [[1.68, 0, 0], [0, 1.68, 0], [0, 0, 2.92]]}, {"site": "Nd", "mean": 3.88, "tensor": [[4.33, 0, 0], [0, 4.33, 0], [0, 0, 2.99]]}, {"site": "S", "mean": -2.99, "tensor": [[-3.0, 0, 0], [0, -3.0, 0], [0, 0, -2.95]]}]}, "ground_state": {"method": "r²SCAN+rVV10", "program": "our DFT code", "energy_above_hull_meV_per_atom": 0, "magnetic_order_without_4f_moments": "none"}, "notes_on_the_results": {"notes": ["The field's k-mesh was a little too coarse. So HSE06's response is corrected by two thirds of the change that r²SCAN shows from that mesh to a converged one, since HSE06's electronic permittivity changed by about that share in our tests. Uncorrected, the mean electronic permittivity is 6.15."]}, "run_times": {"this_property": ["Our DFT code, HSE06 single point (4 atoms, 49 k-points): 16 s on 16 vCPUs (Intel Xeon).", "Our DFT code, HSE06 DFPT permittivity and Born charges with their ground state (4 atoms, 49 k-points): 1.9 min on 16 vCPUs (Intel Xeon).", "Our DFT code, r²SCAN DFPT permittivity and Born charges with their ground state, 2 runs (4 atoms): 35 s (49 k-points) and 2.4 min (196 k-points, 256-point k-mesh for the field's response in a reduced basis, 1,920-point k-mesh for the sum of the electric susceptibility) on 4 vCPUs.", "Together these used 47 vCPU-minutes."]}}